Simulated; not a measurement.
{"formula": "Y2Sc4C3S3", "space_group": "C2/c", "property": "effective masses", "method": {"name": "r²SCAN without spin–orbit coupling or phonons, as the bare bands' conductivity masses, averaged over each edge's carriers at 300 K", "program": "The DFT code and BoltzTraP2 26.3.1"}, "notes": ["A carrier's mass is the harmonic mean over directions.", "The distance to the next band is the least at one k-point, among the states within 0.1 eV of the edge.", "Spin–orbit coupling splits a degenerate valence top, and can make the holes' density-of-states mass lighter.", "Coordinates of k are in the reciprocal axes of the conventional cell."], "caution": "Some of these results are doubtful; see the notes after them.", "values": {"electron_mass_mₑ": 0.32, "electron_masses_by_direction_mₑ": {"along a": 0.23, "along b": 0.26, "normal to the ab plane": 0.77}, "electron_density_of_states_mass_mₑ": 0.87, "effective_density_of_conduction_states_at_300_K_per_cm3": 2e+19, "conduction_bottom_at": "zone-boundary point k = (1, 0, 0)", "distance_to_the_next_conduction_band_eV": 0.44, "hole_mass_mₑ": 0.44, "hole_masses_by_direction_mₑ": {"normal to the ab plane": 0.41, "along a": 0.46, "along b": 0.46}, "hole_density_of_states_mass_mₑ": 0.67, "effective_density_of_valence_states_at_300_K_per_cm3": 1.4e+19, "valence_top_at": "Γ", "distance_to_the_next_valence_band_eV": 0.0}, "structure": {"cell": {"a": 10.617, "b": 6.127, "c": 12.784, "beta": 105.97}, "sites": [["Y", "8f", 0.0476, 0.0831, 0.8923], ["Sc", "8f", 0.1171, 0.4187, 0.1001], ["Sc", "8f", 0.2156, 0.4165, 0.3999], ["C", "4c", 0.25, 0.25, 0], ["C", "8f", 0.0875, 0.2625, 0.5], ["S", "4e", 0, 0.5669, 0.25], ["S", "8f", 0.1751, 0.0922, 0.2498]], "relaxed_in": "r²SCAN", "starting_structure": "a calculated one from the Open Quantum Materials Database"}, "ground_state": {"method": "r²SCAN", "program": "dft", "energy_above_hull_meV_per_atom": 47, "magnetic_order": "none"}, "notes_on_the_results": {"notes": ["Two bands meet at the valence top, to within 5 meV.", "The gap of these bands, 0.16 eV, is well under HSE06's with spin–orbit coupling, 0.51, so a light band's mass is probably too light.", "The remaining notes are on the crystal's structure and ground state.", "In r²SCAN, a gap as narrow as this crystal's is often half the real one, or less."], "on_the_method": {"known_error": "These bands' gap is far from HSE06's, which our tests don't cover, and a light band's mass can then be off by a factor of two or more."}}, "run_times": {"this_property": ["r²SCAN single point with band energies, 6 runs (24 atoms, 64 k-points): from 15 s (bands at 43 k-points) to 56 s (bands at 320 k-points) on 16 vCPUs (AMD EPYC), summing to 3.6 min.", "BoltzTraP2, band interpolation and Boltzmann transport (24 atoms, 4 bands, 816 irreducible k-points): 22 s on 4 vCPUs (Intel Xeon).", "Together these used 59 vCPU-minutes."]}}